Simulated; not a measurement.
{"molecule": "SbH2", "what": "The cross section and rate for the ionisation of antimony dihydride by electrons, with its polarisability, in the gas", "formula": "H2Sb", "about": "Each species is calculated as one molecule in vacuum, in its lowest form found. Molecules are chosen to fill series, and some have never been made.", "series": ["The ions of MH2, in the gas", "The ions of SbHX, in the gas", "The ions of SbX2, in the gas", "The ions of SbHₙ, in the gas", "The ions of SbH₂₋ₙMeₙ, in the gas", "The ions of SbH₂₋ₙFₙ, in the gas", "The ions of SbH₂₋ₙClₙ, in the gas", "The ions of SbH₂₋ₙBrₙ, in the gas"], "method": {"structure": "The lowest form found of the neutral, a doublet, from starts that the learned potential OrbMol-v2 proposed. It was relaxed in ωB97X-D3(BJ), in PySCF.", "cross_section": "The binary-encounter-Bethe (BEB) model of Kim and Rudd (Phys. Rev. A 50, 3954), a formula with no fitted constant, on the binding and kinetic energies of Hartree–Fock orbitals from PySCF 2.15.1. Those are in def2-TZVP. The level with the largest share (93%) of the orbital that ωB97X-D3(BJ)'s ion lacks is moved to ωB97M-V's vertical ionisation energy, as is any that lies above that, and the others keep Hartree–Fock's energies, which are often too deep. The rates depend strongly on those levels, so they're rougher than the peak. It's the total over all the ions that a collision gives, but leaves out excitation followed by autoionisation. Orbitals of like energies are listed together. Atoms beyond Ne have that basis uncontracted, and SBKJC core potentials, after Huo and Kim (Chem. Phys. Lett. 319, 576). Ionisation from those cores is left out.", "on_G₀W₀'s_levels": "The same sum, on ωB97X-D3(BJ)'s orbitals in that basis, with their binding energies from PySCF's G₀W₀ (density-fitted, by analytic continuation), and with no level moved. Each estimates a band of the photoelectron spectrum, without spin–orbit coupling, though beyond about 20 eV a real band often breaks up into satellites. Levels that DFT puts deeper than 40 eV only keep DFT's energies, and are marked so. A level's make-up is Löwdin's, in the free atoms' orbitals. Each spin has levels of its own, which only roughly stand for the ion's multiplets.", "dipole_and_polarisability": "ωB97M-V without its VV10 term, in PySCF, with all electrons in x2c-TZVPPall and diffuse functions. The polarisability is the electronic part alone, from the dipole in small static fields."}, "checks_against_measurements": ["On 13 measured peak cross sections of main-group molecules (etchants, CO2 and halides of Si, Ga, Ge and Sn), BEB on Hartree–Fock's levels is off by a mean of 1.54 Å² (20.6%), and it misses the limits that were set beforehand (20% in values, 50% in their differences, and 85% of those with the right sign). Its mean signed error is -9.8%, and its largest is 3.71 Å². Its differences between related molecules are 38% off, and 10 of the 11 that are clearly not zero have the right sign. On those 13, BEB on G₀W₀'s levels is off by 22.7%, and misses the limits too. On 7 more (alcohols, oxides of nitrogen and C2H2), which are too few to judge, the two are off by 12.5% and 20.6%, or 16.1% and 19.5% with a rough value for SiMe4.", "The rates, and the cross sections away from the peak, aren't checked.", "On 240 measured photoelectron bands up to 20 eV, of 50 small closed-shell molecules with no metal (matched in order), G₀W₀ is off by a mean of 0.24 eV (1.6%) and at most 1.0 eV, which passes the limit of 3% that was set beforehand. On 58 measured first bands of closed shells, many with heavy atoms, G₀W₀ is off by a mean of 0.15 eV (1.3%) and at most 0.5 eV, which passes the limit of 3% that was set beforehand. Radicals' aren't checked.", "On 16 measured polarisabilities (of hydrides, halides, three metallocenes and OsO4), ωB97M-V is off by a mean of 0.31 Å³ (3.6%), which passes the limit of 6% that was set beforehand, as do its trends. It had no case like this one, so this counts as unchecked."], "vertical_ionisation_energy_eV": {"ωB97M-V": 8.63, "PBE0-D3(BJ)": 8.72, "r²SCAN-D4": 8.87, "B2GP-PLYP-D3(BJ)": 8.6, "CCSD(T)": 8.59}, "Hartree–Fock_orbitals_[binding_eV,kinetic_eV,electrons]": [[8.9, 9.5, 1, "moved to the ionisation energy"], [10.1, 10.7, 1], [10.6, 11.1, 1], [12.6, 12.8, 2], [18.9, 8.4, 1], [20.5, 7.8, 1]], "BEB_cross_section_Å²": {"10 eV": 0.236, "12 eV": 0.895, "15 eV": 2.09, "20 eV": 3.6, "30 eV": 5.28, "50 eV": 5.99, "70 eV": 5.76, "100 eV": 5.16, "200 eV": 3.65, "500 eV": 1.96, "1000 eV": 1.14}, "its_peak": {"eV": 50, "Å²": 5.99}, "BEB_rate_coefficient_for_Maxwellian_electrons_m³_per_s": {"kT = 2 eV": {"value": 4.3e-16, "with_the_methods'_highest_and_lowest_ionisation_energies": [3.9e-16, 4.3e-16]}, "kT = 3 eV": {"value": 2.7e-15, "with_the_methods'_highest_and_lowest_ionisation_energies": [2.6e-15, 2.8e-15]}, "kT = 5 eV": {"value": 1.4e-14, "with_the_methods'_highest_and_lowest_ionisation_energies": [1.4e-14, 1.4e-14]}, "kT = 10 eV": {"value": 5.7e-14, "with_the_methods'_highest_and_lowest_ionisation_energies": [5.6e-14, 5.8e-14]}}, "on_G₀W₀'s_levels": {"G₀W₀_levels_[binding_eV,kinetic_eV,electrons,make-up]": [[8.7, 9.6, 1, "99% Sb 5p"], [10.2, 11.1, 1, "58% Sb 5p, 20% Sb 5s"], [10.6, 11.4, 1, "58% Sb 5p, 23% H 1s"], [12.3, 12.9, 2, "58% H 1s, 40% Sb 5p"], [17.7, 8.2, 1, "64% Sb 5s, 33% H 1s"], [18.6, 7.9, 1, "70% Sb 5s, 28% H 1s"]], "BEB_cross_section_Å²": {"10 eV": 0.221, "12 eV": 0.845, "15 eV": 2.08, "20 eV": 3.66, "30 eV": 5.4, "50 eV": 6.12, "70 eV": 5.89, "100 eV": 5.28, "200 eV": 3.72, "500 eV": 2.0, "1000 eV": 1.17}, "its_peak": {"eV": 50, "Å²": 6.12}, "BEB_rate_coefficient_for_Maxwellian_electrons_m³_per_s": {"kT = 2 eV": 4.1e-16, "kT = 3 eV": 2.7e-15, "kT = 5 eV": 1.4e-14, "kT = 10 eV": 5.8e-14}, "agreement": "Its first level, at 8.69 eV, is within 1% of ωB97M-V's vertical ionisation energy without its spin–orbit shift. Its peak is 2% above that on Hartree–Fock's levels, and its rate at kT = 3 eV is 2% below theirs."}, "in_ωB97M-V": {"dipole_moment_D": 0.27, "mean_polarisability_Å³": 6.85}, "atoms_in_ωB97X-D3(BJ)_Å": "Sb 0.000 0.000 0.000; H -0.384 -0.355 1.621; H 1.382 -0.992 0.082", "run_times": ["ωB97X-D3(BJ) relaxations of a neutral species, with its vibrations, and its single points in four functionals and with spin–orbit coupling, and its ions at that structure, its Hartree–Fock orbitals and its dipole in small fields, in PySCF (3 atoms): 76 s on 4 vCPUs (AMD EPYC).", "ωB97X-D3(BJ) single points of a neutral and its cation, with the neutral's Hartree–Fock orbitals and G0W0 levels, in PySCF (3 atoms): 9 s on 4 vCPUs (AMD EPYC)."]}